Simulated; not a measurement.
{"formula": "Na2SrF4", "space_group": "I4_1/amd", "property": "band gap", "method": {"name": "HSE06, without phonons or spin–orbit coupling, but for the values that name the coupling", "program": "dft"}, "structure": {"origin_choice": 2, "cell": {"a": 7.427, "c": 7.177}, "sites": [["Na", "8c", 0, 0, 0], ["Sr", "4b", 0, 0.25, 0.375], ["F", "16h", 0, 0.0687, 0.6914]], "relaxed_in": "r²SCAN", "starting_structure": "a calculated one from the Alexandria database"}, "values": {"band_gap_eV": 8.4, "gap_type": "direct", "valence_top_at": "Γ", "conduction_bottom_at": "Γ", "least_direct_gap_eV": 8.4, "band_gap_with_spin_orbit_eV": 8.37}, "ground_state": {"method": "r²SCAN", "program": "dft", "energy_above_hull_meV_per_atom": 53, "band_gap_eV": 7.04, "magnetic_order": "none"}, "notes_on_the_results": {"notes": ["The gap with spin–orbit coupling is HSE06's, less the 0.03 eV that the coupling takes from the gap in r²SCAN on this structure."], "on_the_method": {"known_error": "In our tests on 19 halides to which it gave over 6 eV, HSE06 was 2 eV narrower than the measured gap on average."}}, "run_times": {"this_property": ["HSE06 single point with band energies (14 atoms, 3×3×3 k-mesh, bands at 4 k-points): 12 s on 16 vCPUs (Intel Xeon).", "r²SCAN+SOC single point with band energies (14 atoms, 45 k-points, with a search for the band edges over many further k-points): 9 s on 16 vCPUs (AMD EPYC).", "Together these used 5.6 vCPU-minutes.", "Of these, the runs added for a study of the band edges with spin–orbit coupling (methods run: r²SCAN+SOC) used 2.4 vCPU-minutes.", "A calculation may also rest on runs that weren't added for it."]}}